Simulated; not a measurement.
{"material": "amorphous SiO₂/largely crystalline HfO₂ with an oxide layer of 75% Lu and 25% Sn", "family": "dipole layers between amorphous silica and largely crystalline hafnia", "design": {"dopant": "Sn", "codopant": "Lu", "share": 75}, "added_cations_1e14_per_cm2": {"Lu": 5.44, "Sn": 1.81}, "method": "Learned potentials made this structure. NEP89 quenched the two films, and PET-MAD relaxed them, and then, with every mass set to 25 u, melted the middle of the stack at 5000 K, held it at 3200 K for 4.5 ps, cooled it to 1400 K in 9 ps and then to 100 K, and relaxed it. r²SCAN at 500 eV (PAW, Γ point, dipole correction) then relaxed it for up to 12 steps, towards 0.12 eV/Å. Atoms tagged 0 stayed where the potentials put them, and those tagged 2 moved as one body. The undoped stacks' and crystalline oxides' values were calculated beforehand in the DFT code, with the same PAW files. A threshold shift is the vacuum step of a blank, which is the same stack with a layer of HfO₂, less this stack's.", "check_against_measurements": "This method missed its check: for six elements, differences between mean shifts were 0.32 V off, where 0.25 was allowed and predicting no change gives 0.44. That supports a large change's direction, and not its size. The other quantities are unchecked. No measured shift was compared for Lu. No measured shift was compared for Sn.", "limits": "There is no silicon channel, gate metal or fixed charge, and the layer was put at the interface by hand. The potentials have no explicit long-range electrostatics. PET-MAD's energies favour large dipoles more than r²SCAN's do, so it probably exaggerates differences between layers. The slab's free faces can set its gap. The melt's height is fixed by an assumed volume for each oxide, which the added thickness mostly repeats.", "note": "This is one small glass. Its step scatters from glass to glass by 0.6 to 1.2 V, depending on the layer, so only the mean of many is a prediction. A state's shares are as the DFT code divides it among the atoms, and another division would give other shares.", "zero_of_the_shifts": "The blank only adds HfO₂ to HfO₂, which should shift nothing, yet its vacuum step lies 0.26 ± 0.05 V from that of the stack with no layer, for an unknown cause. So the zero of these shifts is unsure by about that much, and those from the blank were mostly more negative than the measured ones.", "threshold_shift_of_all_cells_V": {"mean": -0.332, "standard_error": 0.072, "cells": 120, "mean_from_the_stack_with_no_layer": -0.061}, "r2SCAN": {"vacuum_step_hafnia_less_silica_eV": -1.745, "slab_gap_eV": 3.221, "highest_filled_state_shares": {"Si": 0.02, "O": 0.85, "Hf": 0.01, "Lu": 0.12, "Sn": 0.01}, "lowest_empty_state_shares": {"Si": 0.0, "O": 0.54, "Hf": 0.12, "Lu": 0.04, "Sn": 0.3}, "threshold_shift_V": 0.14, "largest_force_left_eV_per_angstrom": 0.11, "dopants": {"Lu": {"effective_coordination_number": 5.02, "oxygen_bond_angstrom": 2.176, "share_of_its_oxygens_on_Si": 0.43, "share_of_its_oxygens_on_Hf": 0.48}, "Sn": {"effective_coordination_number": 4.95, "oxygen_bond_angstrom": 2.034, "share_of_its_oxygens_on_Si": 0.0, "share_of_its_oxygens_on_Hf": 0.64}}, "Si_O_Si_bridges": 44, "oxygens_on_one_Si": 8, "O_O_bonds": 0}, "structure_from_the_learned_potentials": {"cell_angstrom": [10.5, 10.5, 29.0], "elements": "Si Si O O Si O O Si O Si Si Si O O O O Si Si O O O O Si O O O O O Si O Si O O O O O Si O Si O Si O O O O O O O O O Si O Si Si Si Si O Si O O O O O Si Si O O O O O O Si O Hf O Hf O O O O O O O O O Hf O Hf Hf O O O O O O Hf Hf O Hf Hf O O O O O O Hf Hf O Hf Hf Hf O O Hf O Hf O O Hf O Hf O O Hf Hf O Hf O O O O O O Hf O O O O Hf O Hf O O Lu O O O Sn O Lu Lu O O O O Lu O Sn O O O Lu O Lu", "tags": "011000010001101000101101010110100101011010111000000101110001111011010101222121111121211212211212111121122221112122212222222212112221112211221111111111111111111111111", "positions_angstrom": [[4.136, 7.156, 6.372], [7.805, 9.154, 11.84], [7.885, 2.466, 11.095], [8.192, 3.64, 8.69], [0.783, 10.255, 6.024], [3.46, 0.611, 9.056], [5.888, 6.121, 8.59], [5.447, 7.507, 11.904], [10.328, 5.417, 7.969], [1.398, 2.364, 6.517], [1.23, 7.497, 5.943], [4.465, 7.43, 14.776], [10.376, 9.31, 10.81], [1.045, 3.868, 6.093], [2.162, 3.347, 9.513], [9.166, 0.664, 8.889], [3.33, 0.616, 7.448], [4.938, 7.411, 8.987], [4.348, 7.449, 13.078], [4.761, 0.127, 6.909], [1.914, 0.747, 16.785], [4.545, 5.829, 18.069], [5.347, 4.935, 7.568], [4.373, 2.869, 10.978], [4.253, 4.158, 8.478], [8.606, 7.696, 12.214], [7.31, 9.97, 7.125], [0.962, 6.844, 10.163], [9.314, 9.466, 9.571], [4.71, 5.647, 6.253], [8.666, 3.592, 10.244], [0.608, 2.029, 7.898], [0.932, 1.259, 5.388], [1.242, 1.039, 10.303], [3.703, 7.352, 7.931], [3.288, 5.152, 11.01], [5.804, 9.42, 7.193], [4.607, 7.465, 10.548], [8.032, 6.074, 12.145], [8.168, 1.87, 6.743], [0.895, 2.389, 9.478], [9.794, 10.191, 6.62], [3.451, 0.584, 11.742], [5.484, 0.73, 16.154], [1.268, 7.63, 12.513], [0.265, 6.257, 5.5], [1.03, 7.616, 7.572], [5.348, 8.243, 6.125], [2.071, 10.156, 7.042], [5.714, 8.797, 8.697], [7.937, 3.423, 7.117], [10.223, 3.192, 10.221], [8.584, 0.428, 7.367], [2.647, 0.225, 10.408], [3.585, 3.932, 10.009], [1.111, 8.259, 11.034], [6.418, 3.913, 6.94], [10.377, 4.962, 6.406], [2.784, 7.264, 5.515], [2.367, 9.122, 10.498], [0.058, 8.901, 15.087], [8.55, 5.097, 10.95], [6.421, 6.215, 12.008], [0.256, 6.779, 8.737], [4.384, 1.831, 12.267], [7.857, 9.35, 10.247], [2.973, 2.084, 6.819], [9.521, 7.984, 8.849], [0.846, 8.879, 5.173], [8.492, 5.603, 13.61], [8.918, 4.305, 6.162], [7.49, 1.587, 12.424], [3.51, 0.338, 23.763], [10.13, 7.336, 22.3], [5.996, 2.086, 22.0], [8.359, 5.555, 19.64], [5.994, 5.585, 22.007], [4.685, 7.364, 20.137], [2.214, 0.346, 20.016], [1.698, 2.567, 19.019], [2.155, 7.344, 19.97], [9.74, 8.739, 18.058], [0.744, 9.084, 22.007], [9.722, 3.841, 20.125], [0.742, 5.586, 22.013], [0.678, 7.211, 18.576], [5.92, 7.304, 15.438], [2.217, 2.087, 23.392], [5.891, 7.416, 18.373], [8.758, 3.835, 23.768], [8.719, 2.091, 21.804], [7.302, 7.367, 19.845], [9.914, 0.242, 20.052], [3.472, 2.093, 21.808], [4.341, 3.881, 20.065], [10.129, 3.836, 22.297], [2.342, 5.226, 16.166], [1.836, 5.251, 18.547], [0.334, 3.831, 18.224], [8.322, 2.128, 19.585], [5.994, 9.085, 22.004], [3.754, 5.958, 14.828], [4.53, 1.972, 18.128], [3.47, 9.084, 21.811], [3.508, 3.835, 23.766], [8.716, 5.585, 21.811], [2.216, 5.584, 23.396], [3.24, 9.114, 19.708], [3.839, 3.842, 16.615], [8.507, 9.073, 19.658], [2.216, 9.084, 23.395], [5.859, 0.302, 18.166], [8.758, 0.338, 23.758], [8.757, 7.336, 23.77], [7.465, 9.084, 23.392], [3.612, 8.681, 15.219], [10.133, 0.336, 22.291], [6.317, 3.834, 23.818], [3.467, 5.585, 21.81], [7.467, 2.087, 23.388], [3.507, 7.335, 23.765], [4.882, 0.336, 22.293], [6.319, 0.338, 23.818], [1.067, 3.834, 23.824], [3.437, 1.995, 19.771], [7.465, 5.584, 23.395], [4.554, 9.07, 18.147], [5.66, 3.908, 17.842], [1.07, 0.337, 23.818], [1.067, 7.338, 23.827], [6.317, 7.336, 23.82], [7.168, 3.901, 19.61], [1.634, 9.139, 18.332], [8.824, 7.091, 15.792], [4.879, 3.835, 22.292], [8.719, 9.082, 21.81], [8.555, 0.324, 16.118], [9.85, 7.341, 20.198], [0.745, 2.088, 22.004], [4.88, 7.334, 22.294], [9.768, 2.032, 18.131], [3.406, 5.716, 19.719], [7.033, 5.77, 17.812], [0.997, 3.808, 16.397], [3.638, 1.864, 15.867], [3.876, 2.272, 13.739], [4.711, 0.298, 20.111], [7.15, 9.0, 17.804], [0.817, 0.65, 18.558], [6.54, 3.84, 16.086], [7.249, 1.821, 15.653], [2.687, 5.972, 12.813], [9.764, 5.621, 18.188], [6.267, 8.843, 12.206], [7.021, 2.07, 17.953], [1.551, 7.041, 16.717], [7.286, 5.725, 15.495], [7.361, 0.28, 19.703], [8.857, 8.979, 16.27], [8.211, 0.061, 12.514], [1.28, 5.544, 14.342], [5.906, 1.269, 12.329], [1.863, 9.159, 16.143], [7.841, 2.365, 13.748], [10.266, 6.991, 14.123]]}, "structure_after_r2SCAN": {"cell_angstrom": [10.5, 10.5, 29.0], "elements": "Si Si O O Si O O Si O Si Si Si O O O O Si Si O O O O Si O O O O O Si O Si O O O O O Si O Si O Si O O O O O O O O O Si O Si Si Si Si O Si O O O O O Si Si O O O O O O Si O Hf O Hf O O O O O O O O O Hf O Hf Hf O O O O O O Hf Hf O Hf Hf O O O O O O Hf Hf O Hf Hf Hf O O Hf O Hf O O Hf O Hf O O Hf Hf O Hf O O O O O O Hf O O O O Hf O Hf O O Lu O O O Sn O Lu Lu O O O O Lu O Sn O O O Lu O Lu", "tags": "011000010001101000101101010110100101011010111000000101110001111011010101222121111121211212211212111121122221112122212222222212112221112211221111111111111111111111111", "positions_angstrom": [[4.136, 7.156, 6.372], [7.76, 9.128, 11.797], [7.811, 2.386, 10.981], [8.192, 3.64, 8.69], [0.783, 10.255, 6.024], [3.46, 0.611, 9.056], [5.888, 6.121, 8.59], [5.369, 7.515, 11.915], [10.328, 5.417, 7.969], [1.398, 2.364, 6.517], [1.23, 7.497, 5.943], [4.032, 7.617, 14.697], [10.293, 9.364, 10.819], [1.045, 3.868, 6.093], [2.133, 3.38, 9.498], [9.166, 0.664, 8.889], [3.33, 0.616, 7.448], [4.938, 7.411, 8.987], [4.226, 7.481, 13.034], [4.761, 0.127, 6.909], [1.39, 0.834, 16.438], [4.099, 5.854, 17.738], [5.347, 4.935, 7.568], [4.386, 2.81, 10.871], [4.253, 4.158, 8.478], [8.526, 7.635, 12.13], [7.31, 9.97, 7.125], [0.918, 6.867, 10.198], [9.268, 9.474, 9.552], [4.71, 5.647, 6.253], [8.633, 3.554, 10.234], [0.608, 2.029, 7.898], [0.932, 1.259, 5.388], [1.253, 1.064, 10.319], [3.703, 7.352, 7.931], [3.337, 5.146, 10.957], [5.804, 9.42, 7.193], [4.58, 7.486, 10.537], [7.932, 6.025, 12.12], [8.168, 1.87, 6.743], [0.881, 2.4, 9.482], [9.794, 10.191, 6.62], [3.495, 0.521, 11.702], [5.043, 0.754, 15.833], [1.132, 7.751, 12.546], [0.265, 6.257, 5.5], [1.03, 7.616, 7.572], [5.348, 8.243, 6.125], [2.071, 10.156, 7.042], [5.714, 8.797, 8.697], [7.937, 3.423, 7.117], [10.197, 3.181, 10.24], [8.584, 0.428, 7.367], [2.634, 0.212, 10.389], [3.582, 3.915, 9.972], [1.017, 8.319, 11.046], [6.418, 3.913, 6.94], [10.377, 4.962, 6.406], [2.784, 7.264, 5.515], [2.293, 9.122, 10.469], [-0.475, 9.117, 14.698], [8.44, 5.048, 10.932], [6.309, 6.197, 12.082], [0.256, 6.779, 8.737], [4.347, 1.833, 12.187], [7.8, 9.335, 10.206], [2.973, 2.084, 6.819], [9.521, 7.994, 8.844], [0.846, 8.879, 5.173], [8.354, 5.539, 13.581], [8.918, 4.305, 6.162], [7.492, 1.588, 12.367], [2.962, 0.414, 23.38], [9.582, 7.412, 21.916], [5.448, 2.162, 21.616], [7.828, 5.653, 19.267], [5.446, 5.661, 21.623], [4.153, 7.435, 19.745], [1.697, 0.394, 19.582], [1.199, 2.666, 18.667], [1.626, 7.398, 19.559], [9.277, 8.903, 17.676], [0.197, 9.16, 21.624], [9.177, 3.936, 19.767], [0.194, 5.663, 21.629], [0.143, 7.301, 18.158], [5.386, 7.418, 15.568], [1.669, 2.163, 23.008], [5.402, 7.493, 17.915], [8.211, 3.911, 23.385], [8.171, 2.167, 21.42], [6.784, 7.455, 19.438], [9.411, 0.309, 19.697], [2.924, 2.169, 21.424], [3.808, 3.943, 19.69], [9.582, 3.912, 21.913], [1.76, 5.193, 15.814], [1.347, 5.377, 18.07], [-0.189, 3.916, 17.906], [7.797, 2.226, 19.236], [5.447, 9.161, 21.621], [3.229, 6.216, 14.753], [4.044, 2.047, 17.752], [2.923, 9.16, 21.427], [2.96, 3.912, 23.382], [8.169, 5.661, 21.428], [1.668, 5.661, 23.013], [2.746, 9.156, 19.311], [3.228, 3.873, 16.259], [7.992, 9.16, 19.271], [1.668, 9.16, 23.011], [5.398, 0.359, 17.813], [8.211, 0.414, 23.375], [8.209, 7.412, 23.386], [6.917, 9.16, 23.009], [3.197, 8.929, 14.946], [9.585, 0.412, 21.908], [5.769, 3.911, 23.434], [2.919, 5.661, 21.426], [6.919, 2.163, 23.005], [2.959, 7.411, 23.381], [4.335, 0.412, 21.91], [5.772, 0.414, 23.434], [0.519, 3.91, 23.44], [2.926, 2.056, 19.388], [6.917, 5.66, 23.011], [4.091, 9.148, 17.788], [5.17, 3.957, 17.534], [0.522, 0.413, 23.434], [0.519, 7.414, 23.444], [5.769, 7.412, 23.437], [6.622, 3.992, 19.284], [1.203, 9.152, 17.886], [8.243, 7.33, 15.425], [4.331, 3.912, 21.909], [8.171, 9.158, 21.426], [8.057, 0.532, 15.97], [9.341, 7.439, 19.792], [0.197, 2.164, 21.621], [4.332, 7.41, 21.91], [9.269, 2.117, 17.825], [2.902, 5.793, 19.33], [6.604, 5.802, 17.457], [0.265, 3.917, 16.049], [3.197, 1.882, 15.581], [3.702, 2.374, 13.556], [4.186, 0.372, 19.739], [6.687, 9.124, 17.48], [0.281, 0.718, 18.18], [5.939, 3.932, 15.716], [6.748, 1.952, 15.296], [2.464, 6.01, 12.631], [9.252, 5.713, 17.835], [6.231, 8.826, 12.224], [6.526, 2.199, 17.596], [0.764, 7.089, 16.115], [6.838, 5.808, 15.252], [6.861, 0.385, 19.364], [8.368, 9.194, 15.888], [8.15, 0.046, 12.463], [0.973, 5.358, 13.923], [5.876, 1.33, 12.46], [1.339, 9.286, 15.73], [7.901, 2.442, 13.624], [10.029, 6.989, 14.112]]}, "run_times": ["melt and quench of 2 cells with the learned potential PET-MAD, 64 runs (165 atoms): 3,863 to 7,156 s each on 4 vCPUs (AMD EPYC).", "r²SCAN relaxation, 128 runs (165 atoms): 141 to 1,082 s each on 16 vCPUs (AMD EPYC, Intel Xeon).", "HSE06 single point, 4 runs (165 atoms): 471 to 678 s each on 16 vCPUs (AMD EPYC)."]}